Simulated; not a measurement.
{"formula": "CuSi2P3", "space_group": "Cc", "property": "point defect", "of": {"defect": "Si vacancy", "site": ["Si", "4a", 0.0054, 0.249, 0.497]}, "method": {"name": "HSE06 supercell at one k-point, with the atoms held where r²SCAN left them after a search in PBEsol, and corrected for its size", "program": "VASP 6.6.1, with our DFT code for the band gap and the permittivities, and pydefect 0.10.1 for the correction", "known_error": "This sort of defect wasn't checked systematically, but donors' levels deeper than 0.1 eV were 0.3 eV from measured ones on average, and anion vacancies' 0.5 eV."}, "caution": "Some of these results are doubtful; see the notes after them.", "values": {"host_band_gap_eV": 0.98, "stable_charges": null, "transition_levels": [{"charges": "0/-3", "above_valence_band_eV": null, "below_conduction_band_eV": null}]}, "structure": {"cell": {"a": 6.383, "b": 11.104, "c": 6.389, "beta": 109.06}, "sites": [["Cu", "4a", 0, 0.0859, 0], ["Si", "4a", 0.0054, 0.249, 0.497], ["Si", "4a", 0.4834, 0.0824, 0.4958], ["P", "4a", 0.1176, 0.0832, 0.3729], ["P", "4a", 0.1245, 0.2526, 0.8769], ["P", "4a", 0.1267, 0.4183, 0.374]], "relaxed_in": "r²SCAN", "starting_structure": "a calculated one from the Alexandria database"}, "ground_state": {"method": "r²SCAN", "program": "our DFT code", "energy_above_hull_meV_per_atom": 0, "magnetic_order": "none"}, "notes_on_the_results": {"notes": ["Charges from +2 to −4 were calculated, in a supercell of 48 atoms whose images lie 9.8 Å apart. There, at one mean-value k-point, away from Γ, VASP relaxed 42 defect structures with PBEsol, and then, with r²SCAN, the best at each charge that the defect held. A relaxation stops, often at its first step in the second functional, once it is predicted to gain under 4 meV more in the first or 8 meV in the second, and that gain is counted. One that runs out of steps may have up to 50 meV left. The size correction (after Kumagai and Oba) uses a static permittivity of 12.4 to 13.1 by axis, from our DFT code's perturbation theory with r²SCAN. That functional gives this crystal a direct gap of only 0.52 eV, so the permittivity is a rough one, from a coarse k-mesh that avoids the points of high symmetry. Of two sites it is on the one that is lowest at a charge of −4, by 0.20 eV in PBEsol. Its other charges were started only there, and on another site its levels may differ.", "VASP then ran HSE06 on five of the defect's structures and on the perfect cell, with the atoms held. Those are the states that were stable in r²SCAN or might become so, and the hybrid hasn't tested any other charge. The valence-band top is the perfect cell's highest level, moved by r²SCAN's step from its k-point to the true top, and the gap of 1.0 eV is HSE06's by our DFT code.", "The study in r²SCAN has these doubts. At a charge of −2 the search missed a lower structure, that of the next charge, so its energy and levels aren't settled. With the Fermi level at the conduction-band bottom, Cu on Si's site and a distant vacancy of Cu together cost 1.1 eV less, so there this vacancy may turn into such a pair. The closed shell at a charge of −4 didn't come out stable, but may be, since in r²SCAN the size correction and the valence-band top's move to HSE06's come to over two thirds of its level's height. The hybrid ran only on its structures, so a level beside a charge of −2 isn't settled here either.", "As the Fermi level rises through the gap, the defect's charge seems to go from 0 to −3. (0/−3) isn't settled, and came out 0.93 eV above the valence-band top and 0.05 eV below the conduction-band bottom. It takes more than one electron at once (negative U), and there the charge −1 lies 0.20 eV higher and −2 lies 0.16 eV higher. No positive state was found to be stable in the gap.", "Counting from the valence-band top, the study from r²SCAN's energies, in the same gap, has (0/−3) at 0.95 eV. Not all of that study's levels are settled.", "At a charge of −3, with one unpaired electron and 39% of the atoms' spin on one P and one Cu, its 4 nearest P (at first 2.21 to 2.30 Å away) move about 0.15 Å inwards. At a charge of 0, one P atom nearby moves 2.2 Å, into the empty site, and then has 3 P at 2.24 to 2.32 Å.", "At a charge of −2 or above, the vacancy's holes can bond the anions around it in many ways. So further starting structures brought those anions together, or moved one towards the empty site. The most promising new structures, if any, were also relaxed in r²SCAN, and count where it finds them clearly lower. A still lower one isn't ruled out. That near the conduction-band bottom, and at so high a charge, (0/−3) may not lie in the gap at all, given the error of the correction for the cell's size.", "At a charge of 0 it has in effect become P on Si's site beside a vacancy of P. No barrier to that change was calculated, so a plain vacancy may persist, with other levels. Only the nearest neighbours are listed, so longer bonds may be left out.", "The remaining notes are on the crystal's structure and ground state.", "At its size, the gap in r²SCAN is typically 20 to 40% too narrow, by our tests, and can be under half the real one."]}, "run_times": {"this_property": ["Our DFT code, r²SCAN single point (12 atoms, 36 k-points): 8 s on 4 vCPUs (AMD EPYC).", "Our DFT code, HSE06 single point with band energies (12 atoms, 80 k-points, bands at 4 k-points): 1.9 min on 16 vCPUs (AMD EPYC).", "Our DFT code, r²SCAN single point with band energies (12 atoms, 100 k-points, bands at 4 k-points): 13 s on 4 vCPUs (AMD EPYC).", "Our DFT code, r²SCAN DFPT permittivity and Born charges with their ground state (12 atoms, 36 k-points): 66 s on 16 vCPUs (AMD EPYC).", "Our DFT code, r²SCAN DFPT Γ-point phonons with their ground state (12 atoms, 36 k-points): 7.7 min on 16 vCPUs (AMD EPYC).", "pydefect, finite-size charge corrections, 42 runs: 2 to 3 s each on 4 vCPUs, summing to 87 s.", "Its runs, timed or not, include those on the perfect crystal, and the semilocal search for the defect's structures."]}}